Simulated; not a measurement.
{"formula": "MgBeTe2", "space_group": "P-4m2", "property": "electric field gradients and quadrupole couplings", "method": {"name": "r²SCAN+rVV10", "program": "dft", "known_error": "In our tests on 74 crystals, 83 quadrupole couplings of various elements lay typically 10% from the measured ones, and within 25% four times in five, though small ones can be far off."}, "notes": ["The gradients are for atoms at rest. Vzz is the tensor's principal value of largest size. A coupling is the size of eQVzz/h, for the isotope's tabulated quadrupole moment Q (Stone, IAEA, INDC(NDS)-0833, 2021).", "Spin–orbit coupling is left out, which can move the gradients at and beside Te. In our tests it moved some heavy elements' by next to nothing, and Bi's in Bi₂Se₃ by over half.", "The remaining notes are on the crystal's structure and ground state.", "The gap in r²SCAN+rVV10 is typically 20 to 30% too narrow, by our tests.", "With spin–orbit coupling a gap in r²SCAN+rVV10 is usually too narrow, so it needn't be nearer the real one than the gap without."], "values": {"sites": {"Mg": {"Vzz_1e21_V_per_m2": -0.88, "asymmetry": 0.0, "Vzz_axis": "along c", "isotope": "25Mg", "quadrupole_coupling_size_MHz": 4.25, "highest_NQR_line_MHz": 1.27}, "Be": {"Vzz_1e21_V_per_m2": 0.084, "asymmetry": 0.0, "isotope": "9Be", "quadrupole_coupling_size_MHz": 0.107, "highest_NQR_line_MHz": 0.054}, "Te": {"Vzz_1e21_V_per_m2": -16.0, "asymmetry": 0.61}}}, "structure": {"cell": {"a": 4.203, "c": 6.247}, "sites": [["Mg", "1a", 0, 0, 0], ["Be", "1c", 0.5, 0.5, 0.5], ["Te", "2g", 0, 0.5, 0.2847]], "relaxed_in": "r²SCAN+rVV10", "starting_structure": "a calculated one from the Alexandria database"}, "ground_state": {"method": "r²SCAN+rVV10", "program": "dft", "energy_above_hull_meV_per_atom": 69, "magnetic_order": "none"}, "run_times": {"this_property": ["r²SCAN+rVV10 single point with electric field gradients (4 atoms, 384 k-points): 8 s on 4 vCPUs (AMD EPYC)."]}}